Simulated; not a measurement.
{"step": "CH2CCHCC* → CH2CCH* + C2*", "face": "η₂-CuAl(001)", "about": "Part of a network of reactions for the thermal atomic layer deposition of CuAl on itself. The slab was cut from the crystal at rev-vdW-DF2's lattice (a = 12.064, b = 4.085, c = 6.914 Å), and is 11.3 Å thick, with its lowest 70% of atoms held and Al and Cu outermost. That cell is monoclinic, with β = 124.9°. In rev-vdW-DF2 it had the lowest surface energy of 43 endings of 6 low-index faces that aren't polar, each in its smallest cell, at chemical potentials midway between those of the film's equilibria with its two neighbouring solids. In rev-vdW-DF2's tests of this slab with Cl, CO and an adatom, a finer k-mesh than the energies' moved an energy of adsorption by up to 0.02 eV (1.6%), a wider cell (where the site was the same) by 0.01 eV (1.1%), and more held layers by 0.05 eV (3.6%), where the percentages are of those energies' mean size. The film is taken to be this form of the crystal, though it may grow in another, or be amorphous.", "method": "Plane-wave PAW DFT in our DFT code. rev-vdW-DF2 made the structures and vibrations, from starts that learned potentials proposed, and r²SCAN+rVV10, optB88-vdW and RPBE are single points on those structures. optB88-vdW is close kin to rev-vdW-DF2, so their agreement shows little, and RPBE has no dispersion, so it binds large fragments too weakly. A star marks what is adsorbed. Each fragment is alone in its cell on a clean face, where a film that grows is crowded and rough. Energies are electronic, with no zero-point energy unless they say so. The slab is Al60Cu55, with its lowest 80 atoms held, in a cell of 1.23 nm² by 27.5 Å, with a dipole correction. Its k-mesh is 2×2 shifted for structures and 3×3 shifted for energies, which are extrapolated from a Gaussian smearing of 0.2 eV. Each energy had a search for lower electronic states. rev-vdW-DF2's also tested for a magnet, and the other methods have spin only where it found one. Wavenumbers are with the slab held still, so by the reduced mass the stretch of a bond to one of its atoms is too low, by up to about half where that atom is much the lighter. Reactants and products are each at their lowest found, and apart, from runs that aren't among those timed here. Atoms count as bonded within 1.22 times the sum of their covalent radii plus 0.1 Å, and hollows of different stacking aren't told apart.", "search": "The learned potential PET-MAD began 18 scans and 40 guesses with the bonds half made, and refined the lowest, which it also tried at 24 other places. Another learned potential climbed from 32 copies of the lowest tops. DFT tried 3 of the lowest paths, and a lower one may exist. Moves between sites and conformers are taken to be faster than the step. One calculator jumped between all these structures, which is the likely cause of any warning on its trajectory's energy.", "known_errors": ["Against 15 barriers of small molecules on Ru, Rh, Ir and NiAl, derived from measurements (three are those of functionals that match molecular beams, one of them RPBE), the mean absolute error was 0.41 eV (46% of the mean size) in rev-vdW-DF2, 0.50 (55%) in r²SCAN+rVV10, 0.35 (39%) in optB88-vdW and 0.16 (18%) in RPBE. On average rev-vdW-DF2 put the 7 from the gas 0.56 eV (77%) too low, the 5 splittings on the surface 0.29 eV (31%) too low and the 3 recombinations 0.28 eV (22%) too high. In rev-vdW-DF2, 29 differences between them of over 0.2 eV (0.87 on average) were 58% off, and 86% had the right sign. So rev-vdW-DF2 missed our pass mark (0.2 eV and 25%, with differences under 50% off and 85% right in sign). RPBE met it. Trends between faces are barely tested. No measured case had a halogen, a precursor or a large ligand, or was on Mo or a silicide.", "A random 162 steps were searched again on PET-MAD alone, about three times as hard and from another seed. In rev-vdW-DF2 its top was over 0.1 eV lower (about 14% of a typical barrier) in 24, and that much higher in 11. Only 10 of the lower ones were converged saddles that lead to the products, and those were at most 0.5 eV lower.", "As a test of the program alone, VASP made r²SCAN+rVV10 single points on the same structures for 1099 steps of smaller fragments without spin. Its barriers differed from our DFT code's by a mean 0.004 eV (0.6% of their mean size), and by at most 0.03."], "outcome": "The top is a saddle that was converged on DFT's forces, with a negative curvature along its mode. DFT relaxations from its two sides gave the structures before and after it. Those could stop at 0.05 eV/Å, so either may be a shelf and no true minimum.", "top_above_the_reactants_eV": {"rev-vdW-DF2": 1.75, "r²SCAN+rVV10": 1.68, "optB88-vdW": 1.78, "RPBE": 1.94, "range": "0.26 eV, 15% of their mean size (0.10 eV without RPBE)"}, "reaction_energy_eV": {"rev-vdW-DF2": 0.76, "r²SCAN+rVV10": 0.57, "optB88-vdW": 0.76, "RPBE": 0.87, "range": "0.30 eV, 41% of their mean size (0.19 eV without RPBE)", "signs": "agree"}, "rates": {"about": "By transition-state theory, at kT/h over the highest in free energy of the top and the two sides, with no tunnelling, diffusion or count of equivalent paths. Where two fragments meet, a constant is per site, and is to be multiplied by both coverages. The adsorbate's atoms vibrate harmonically on a rigid slab, with imaginary modes and those under 50 cm⁻¹ raised to that, which understates the entropy of what is loosely bound.", "°C": [200, 300, 400], "forward": {"rev-vdW-DF2_zero_point_change_to_the_top_eV": -0.08, "rev-vdW-DF2_prefactor_over_the_top_at_300_°C_per_s": "2.8e+12", "log10_rate_constant_per_s": {"rev-vdW-DF2": [-5.4, -2.3, 0.0], "r²SCAN+rVV10": [-4.7, -1.6, 0.5], "optB88-vdW": [-5.7, -2.5, -0.3], "RPBE": [-7.5, -4.0, -1.5], "range": [2.8, 2.4, 2.0], "range_without_RPBE": [1.0, 0.9, 0.8]}}, "backward": {"rev-vdW-DF2_zero_point_change_to_the_top_eV": 0.0, "rev-vdW-DF2_prefactor_over_the_top_at_300_°C_per_s": "2.5e+12", "log10_rate_constant_per_s": {"rev-vdW-DF2": [1.9, 3.7, 5.0], "r²SCAN+rVV10": [0.6, 2.6, 4.1], "optB88-vdW": [1.6, 3.5, 4.8], "RPBE": [1.0, 3.0, 4.4], "range": [1.3, 1.1, 0.9], "range_without_RPBE": [1.3, 1.1, 0.9]}}}, "in_rev-vdW-DF2": {"apart": {"CH2CCHCC*": "C to 2 Al; C to 1 Al (×3)", "CH2CCH*": "C to 1 Al and 1 Cu; C to 2 Al; C to 1 Al", "C2*": "C to 1 Al and 1 Cu (×2)"}, "along_the_path": {"before": {"eV_against_the_top_on_the_structures_mesh": -1.04, "parting_C2–C3_Å": 1.42, "bonded": "C to 2 Al and 2 Cu; C to 1 Al and 1 Cu; C to 1 Al (×3)"}, "top": {"eV_against_the_top_on_the_structures_mesh": 0.0, "parting_C2–C3_Å": 2.04, "bonded": "C to 2 Al and 1 Cu; C to 1 Al and 1 Cu; C to 1 Al (×3)"}, "after": {"eV_against_the_top_on_the_structures_mesh": -0.51, "parting_C2–C3_Å": 2.83, "bonded": "C to 2 Al and 1 Cu (×2); C to 1 Al (×3)"}}, "at_the_top": {"bonds_to_the_slab_Å": {"C1–Cu(s)": [1.96], "C1–Al(s)": [2.03, 2.13], "C2–Cu(s)": [1.93], "C2–Al(s)": [2.24], "C3–Al(s)": [1.96], "C5–Al(s)": [2.02], "C6–Al(s)": [2.13]}, "own_bonds_Å": {"C1–C2": 1.32, "C3–H4": 1.1, "C3–C5": 1.41, "C5–C6": 1.44, "C6–H7": 1.1, "C6–H8": 1.1}, "bader_charge_e": -3.33, "bader_charges_e": {"C1": -1.19, "C2": -0.39, "C3": -0.68, "H4": 0.04, "C5": -0.62, "C6": -0.51, "H7": 0.02, "H8": 0.01}, "work_function_eV": {"clean": 4.09, "with_it": 4.3}, "d_band_centre_of_the_bonded_atoms_when_clean_eV": -3.45, "largest_move_of_a_slab_atom_Å": 1.06, "wavenumbers_cm-1": "416i 205 220 268 302 323 359 409 445 507 562 602 698 775 865 984 1063 1143 1258 1398 1472 2931 2976 3003", "structure_Å": "C1 0.00 0.00 1.04; C2 -0.89 0.96 1.23; C3 0.01 2.61 2.00; H4 -0.14 2.21 3.02; C5 -0.66 3.81 1.67; C6 -2.01 4.07 2.11; H7 -2.40 3.45 2.93; H8 -2.32 5.12 2.17; Al(s) -1.14 -1.17 -0.15; Cu(s) 1.44 -0.91 0.08; Al(s) 1.11 1.77 0.62; Cu(s) -2.26 1.22 -0.09; Al(s) 0.12 4.94 0.18; Al(s) -3.01 3.55 0.30"}}, "notes_on_the_results": {"doubts": ["The top moves an atom of the slab by 1.06 Å, so it doesn't simply lie on the face as that was cut."]}, "run_times": ["a search for a fragment's poses with the learned potential PET-MAD (123 atoms): 807 s on 16 vCPUs (Intel Xeon).", "a search for a step's saddles with the learned potential PET-MAD (123 atoms): 594 s on 16 vCPUs (Intel Xeon).", "rev-vdW-DF2 search for a saddle and its ends in our DFT code, with the learned potential PET-MAD choosing the steps, 2 runs (123 atoms): 914 to 1,077 s each on 16 vCPUs (AMD EPYC, Intel Xeon).", "rev-vdW-DF2 relaxation of a slab in our DFT code (115 atoms): 109 s on 16 vCPUs (Intel Xeon).", "rev-vdW-DF2 single point on a slab in our DFT code, with a search for lower electronic states, 3 runs (115 to 123 atoms): 61 to 1,892 s each on 16 vCPUs (Intel Xeon).", "r²SCAN+rVV10 single point on a slab in our DFT code, with a search for lower electronic states, 2 runs (115 to 123 atoms): 171 to 597 s each on 16 vCPUs (AMD EPYC, Intel Xeon).", "optB88-vdW single point on a slab in our DFT code, with a search for lower electronic states, 2 runs (115 to 123 atoms): 75 to 266 s each on 16 vCPUs (Intel Xeon).", "RPBE single point on a slab in our DFT code, with a search for lower electronic states, 2 runs (115 to 123 atoms): 43 to 66 s each on 16 vCPUs (AMD EPYC).", "searches for saddles and their ends with a learned potential, and not DFT (123 atoms): 35 s on one shared H100.", "rev-vdW-DF2 force constants of an adsorbate by finite differences in our DFT code, 2 runs (123 atoms): 710 to 910 s each on 16 vCPUs (AMD EPYC)."]}